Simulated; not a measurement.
{"formula": "Au2PdSn", "space_group": "I-4m2", "property": "Mössbauer parameters", "of": {"nucleus": "119Sn"}, "method": {"name": "r²SCAN", "program": "dft", "known_error": "In our tests its isomer shifts missed 27 measured ones by 0.12 mm/s on average, and its splittings were typically a quarter off, and too large for tin(II)."}, "notes": ["The parameters are for atoms at rest. Velocities are for the γ ray of 23.87 keV. The splitting has the sign of eQVzz, for the excited level's tabulated quadrupole moment Q of −132 mb (Stone, IAEA, INDC(NDS)-0833, 2021).", "The isomer shift is against CaSnO₃ or SnO₂, from the density at the nucleus by a straight line that is fitted to the measured shifts of 27 sites. How well it ranks similar crystals hasn't been tested.", "Spin–orbit coupling is left out, which can move the gradients at and beside Au and Sn. In our tests it moved some heavy elements' by next to nothing, and Bi's in Bi₂Se₃ by over half."], "caution": "The crystal's structure or ground state is in some doubt; see the notes after the results.", "values": {"sites": {"Sn": {"isomer_shift_mm_per_s": 1.91, "quadrupole_splitting_mm_per_s": 0.11, "Vzz_1e21_V_per_m2": -1.32, "asymmetry": 0, "Vzz_axis": "along c"}}}, "structure": {"cell": {"a": 4.119, "c": 8.41}, "sites": [["Au", "2a", 0, 0, 0], ["Au", "2c", 0, 0.5, 0.25], ["Pd", "2b", 0, 0, 0.5], ["Sn", "2d", 0, 0.5, 0.75]], "relaxed_in": "r²SCAN", "starting_structure": "a calculated one from the Alexandria database"}, "ground_state": {"method": "r²SCAN", "program": "dft", "energy_above_hull_meV_per_atom": 85, "magnetic_order": "none"}, "notes_on_the_results": {"notes": ["By Löwdin's projections, Sn's valence shell holds 1.57 s and 2.83 p electrons, of which the p orbital along the axis of Vzz holds 0.97 electrons, and the two across it 0.93 each on average. These counts move charge from anions to cations, so they compare only between sites with like neighbours, and to about 0.03 electron. In our tests an imbalance of under 0.2 electron followed the gradient poorly. In a few test crystals an s electron was worth about +3.6 mm/s of shift, and a p electron −0.4.", "The remaining notes are on the crystal's structure and ground state.", "The crystal's relaxation moved far from the starting structure."]}, "run_times": {"this_property": ["r²SCAN single point with electric field gradients (4 atoms, 16,000 k-points): 43 s on 16 vCPUs (Intel Xeon).", "r²SCAN single point with electric field gradients (4 atoms, 5,488 k-points): 60 s on 4 vCPUs (Intel Xeon).", "r²SCAN single point (4 atoms, 3,200 k-points): 48 s on 4 vCPUs (Intel Xeon).", "Together these used 19 vCPU-minutes."]}}